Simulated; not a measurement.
{"formula": "Bi2Te3", "space_group": "C2/m", "property": "point defect", "of": {"defect": "Zr on Bi's site", "site": ["Bi", "4i", 0.2319, 0, 0.6937]}, "method": {"name": "DD-RSH-CAM supercell at one k-point, with the atoms held where r²SCAN+rVV10 left them after a search in PBEsol, and corrected for its size", "program": "VASP 6.6.1, with our DFT code for the band gap and the permittivities, and pydefect 0.10.1 for the correction", "known_error": "Seventeen donors' levels were 0.19 eV from measured ones on average, but the six deeper than 0.1 eV were 0.4 off and the worst 1.7."}, "notes": ["Those differ slightly, which adds to the error of any difference between the runs, and can by itself fail a check.", "Charges from +1 to −3 were calculated, in a supercell of 50 atoms whose images lie 10.2 Å apart. There, at one mean-value k-point, away from Γ, VASP relaxed 19 defect structures with PBEsol, and then, with r²SCAN+rVV10, the best at each charge that the defect held. A relaxation stops, often at its first step in the second functional, once it is predicted to gain under 4 meV more in the first or 8 meV in the second, and that gain is counted. One that runs out of steps may have up to 50 meV left. The size correction (after Kumagai and Oba) uses a static permittivity of 20 to 104 by axis, from our DFT code's perturbation theory with r²SCAN. That functional gives this crystal a direct gap of only 0.52 eV, so the permittivity is a rough one, from a coarse k-mesh that avoids the points of high symmetry. Of two sites it is on the one that is lowest at a charge of +1, by 0.55 eV in PBEsol. Its other charges were started only there, and on another site its levels may differ.", "A shallow level's depth isn't the hybrid's own, since the model takes its mass and permittivity from the study in r²SCAN.", "The remaining notes are on the crystal's structure and ground state.", "Without spin–orbit coupling, the gap in r²SCAN+rVV10 of a compound of Pb, Bi or Po can be far wider than the real one, as it is in PbTe and Bi₂Te₃.", "With spin–orbit coupling a gap in r²SCAN+rVV10 is usually too narrow, so it needn't be nearer the real one than the gap without."], "caution": "Some of these results are doubtful; see the notes after them.", "values": {"host_band_gap_eV": 0.41, "stable_charges": [1, 0], "transition_levels": [{"charges": "+1/0", "above_valence_band_eV": 0.41, "below_conduction_band_eV": 0.0, "kind": "shallow donor"}]}, "structure": {"cell": {"a": 15.743, "b": 4.322, "c": 10.221, "beta": 94.42}, "sites": [["Bi", "4i", 0.0225, 0, 0.2891], ["Bi", "4i", 0.2319, 0, 0.6937], ["Te", "4i", 0.1737, 0, 0.1364], ["Te", "4i", 0.3641, 0, 0.5049], ["Te", "4i", 0.4288, 0, 0.1387]], "relaxed_in": "r²SCAN+rVV10", "starting_structure": "a calculated one from the Materials Cloud three-dimensional crystals database, as copied in the data set Massive Atomic Diversity"}, "ground_state": {"method": "r²SCAN+rVV10", "program": "our DFT code", "energy_above_hull_meV_per_atom": 66, "magnetic_order": "none"}, "notes_on_the_results": {"notes": ["VASP then ran DD-RSH-CAM on three of the defect's structures and on the perfect cell, with the atoms held. Those are the states that were stable in r²SCAN or might become so, and the hybrid hasn't tested any other charge. The valence-band top is the perfect cell's highest level, moved by r²SCAN's step from its k-point to the true top, and the gap of 0.4 eV is DD-RSH-CAM's by our DFT code. Spin–orbit coupling is left out, and may narrow that gap by up to about 1 eV. DD-RSH-CAM's share of exact exchange falls from 100% at short range to 4% at long range, which is the inverse of the crystal's electronic permittivity, and is half way between at 0.4 Å.", "As the Fermi level rises through the gap, the defect's charge goes from +1 to 0. (+1/0) is shallow: no deeper state of its electron was found, and a hydrogen-like model with a calculated band mass of 0.15 free-electron masses binds it by under 0.01 eV. No negative state was found to be stable in the gap (though the crossing (+1/−1) lies only 0.24 eV inside the conduction band).", "Counting from the valence-band top, the study from r²SCAN+rVV10's energies, in HSE06's gap of 0.5 eV, has (+1/0) shallow, under 0.01 eV from the conduction-band bottom by a hydrogen-like model.", "At a charge of +1, it has 7 Te at 2.95 to 3.13 Å, where Bi had 5 Te at 2.95 to 3.26 Å, and lies 0.4 Å off the site.", "At a charge of −3 at least one starting structure didn't settle, or rearranged the whole cell, and is left out. Where Zr has a partly filled d or f shell, its levels are less sure, since its structures and spins are r²SCAN's, and a hybrid too can misplace such a shell.", "Places off the site weren't searched at a charge of +1, and so small an ion may lie lower at one. Only the nearest neighbours are listed, so longer bonds may be left out.", "The remaining notes are on the crystal's structure and ground state.", "The crystal lies 66 meV per atom above another structure of this formula, a measured one (COD 9012064) in space group R-3m."]}, "run_times": {"this_property": ["Our DFT code, r²SCAN DFPT permittivity and Born charges with their ground state (10 atoms, 120 k-points, further k-points of its own for the field's response): 3.1 min on 16 vCPUs (AMD EPYC).", "Our DFT code, RPA@r²SCAN dielectric matrix at one q-point with its ground state (10 atoms, 3 k-points, 1,446 empty bands, 150 eV screening cutoff): 52 s on 16 vCPUs (AMD EPYC).", "Our DFT code, DD-RSH-CAM single point (10 atoms, 60 k-points): 3.7 min on 16 vCPUs (AMD EPYC).", "Our DFT code, DD-RSH-CAM's screened stand-in single point with band energies (10 atoms, 60 k-points, bands at 7 k-points): 6.4 min on 16 vCPUs (AMD EPYC).", "Our DFT code, r²SCAN single point, 2 runs (10 atoms): 9 s (36 k-points) and 16 s (120 k-points) on 4 vCPUs (AMD EPYC).", "Our DFT code, r²SCAN single point with band energies, 3 runs (10 atoms, 81 k-points): from 9 s (bands at 47 k-points) to 14 s (bands at 132 k-points) on 16 vCPUs, summing to 35 s.", "Our DFT code, r²SCAN single point with band energies, 2 runs (10 atoms): 14 s (60 k-points, bands at 4 k-points) and 16 s (81 k-points, bands at 20 k-points) on 4 vCPUs (AMD EPYC).", "Our DFT code, HSE06 single point with band energies (10 atoms, 60 k-points, bands at 8 k-points): 5.0 min on 16 vCPUs (Intel Xeon).", "Our DFT code, r²SCAN DFPT permittivity and Born charges with their ground state (10 atoms, 30 k-points): 2.4 min on 16 vCPUs (AMD EPYC).", "Our DFT code, r²SCAN DFPT Γ-point phonons with their ground state (10 atoms, 30 k-points): 7.5 min on 16 vCPUs (AMD EPYC).", "pydefect, finite-size charge corrections, 23 runs: 2 to 3 s each on 4 vCPUs, summing to 54 s.", "Its runs, timed or not, include those on the perfect crystal, and the semilocal search for the defect's structures."]}}